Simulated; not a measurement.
{"formula": "YAsO4", "space_group": "I4_1/amd", "property": "band gap", "method": {"name": "HSE06, without phonons or spin–orbit coupling, but for the values that name the coupling", "program": "dft"}, "structure": {"origin_choice": 2, "cell": {"a": 7.066, "c": 6.298}, "sites": [["Y", "4a", 0, 0.75, 0.125], ["As", "4b", 0, 0.25, 0.375], ["O", "16h", 0, 0.0686, 0.2009]], "relaxed_in": "r²SCAN", "starting_structure": "a calculated one from the Materials Project"}, "values": {"band_gap_eV": 6.11, "gap_type": "direct", "valence_top_at": "Γ", "conduction_bottom_at": "Γ", "least_direct_gap_eV": 6.11, "band_gap_with_spin_orbit_eV": 6.11}, "ground_state": {"method": "r²SCAN", "program": "dft", "energy_above_hull_meV_per_atom": 0, "band_gap_eV": 4.87, "magnetic_order": "none"}, "notes_on_the_results": {"notes": ["Spin–orbit coupling doesn't change the gap in r²SCAN on this structure, and so is taken not to change HSE06's."], "on_the_method": {"known_error": "In our tests on 19 crystals other than halides to which it gave over 6 eV, HSE06 missed the measured gap, mostly an edge of absorption, by 0.65 eV on average, and was usually too narrow."}}, "run_times": {"this_property": ["HSE06 single point with band energies (12 atoms, 32 k-points, bands at 2 k-points): 18 s on 16 vCPUs (AMD EPYC).", "r²SCAN+SOC single point with band energies (12 atoms, 4×4×4 k-mesh, with a search for the band edges): 31 s on 16 vCPUs (AMD EPYC).", "Together these used 13 vCPU-minutes.", "Of these, the runs added for a study of the band edges with spin–orbit coupling used 8.3 vCPU-minutes."]}}